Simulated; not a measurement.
{"film": "amorphous SiO₂", "guest": "Rh", "charge": "+1", "method": "Plane-wave PAW DFT in our DFT code, at Γ, in fixed periodic cells with one added atom of the guest. Many starts were proposed by a learned potential, and r²SCAN found every structure here, with a cutoff of 330 eV, coarse grids and a held total spin. Energies are single points at those structures, with a free spin and the program's search for lower electronic states, in r²SCAN, r²SCAN+rVV10 and PBEsol at 570 eV, and in HSE06 and DD-PBE0 at 510 eV. (The cutoffs are smooth, and the program's warnings quote their upper ends, 10% higher.) Another method may prefer another site, spin or path than r²SCAN's. DD-PBE0 is PBE0 with 1/ε∞ of exact exchange, here 0.47. A full shell with a wide gap was tested for a magnetic state only in r²SCAN. There is no spin–orbit coupling, and no thermal or zero-point term. A cell's highest filled and lowest empty Kohn–Sham levels are given where they lie at the guest, shifted for its images, which can put them outside the gap.", "cells": "The film is modelled by 6 periodic cells, with no surface, which were chosen from 12 for a low energy, a wide gap and few dangling bonds. First the learned potential PET-MAD-S 1.6 quenched them from the melt at a median rate of about 80 K/ps, with springs to keep hot anions from pairing. r²SCAN, in an earlier build of our DFT code, then aged each by keeping whichever of over 100 local disturbances lowered it, and r²SCAN+rVV10 relaxed it to zero stress. This record uses 4 of them.", "check_against_measurements": "This missed its check. In SiO₂, r²SCAN's barriers of Na⁺ and Cu⁺ are 32% and 19% under those from transit times in thermal oxide: 0.66 eV (Stagg, Appl. Phys. Lett., 1977) and 0.93 ± 0.2 eV (Shacham-Diamand et al., J. Electrochem. Soc., 1993, where the charge is our assumption). Ag⁺'s and Cs⁺'s are 56% and 35% under measurements that may include an ion's injection or its release from a trap.", "known_errors": "Cells' barriers scatter by a median 21% of their mean. A missed chain leaves a barrier too high, and a missed site too low. Searched twice as hard from another seed, 11 barriers under 2.8 eV moved by a mean of 7% (37% at worst). Higher ones are usually too high: 11 moved by a mean of 12% (39% at worst), mostly downwards. The RPA, at r²SCAN's structures, differed from 113 full shells' barriers by a mean of 4%, and VASP's r²SCAN from 14 barriers by 1%. In cells four times as large, 9 barriers at charge +1 moved by a mean of 1.4%, and 3 other saddles weren't found again. Real films have rarer and deeper traps, and other defects, than a few small cells do.", "film_alone": {"atoms_in_a_cell": {"O": 72, "Si": 36}, "density_g_per_cm3": 2.24, "r²SCAN_permittivity_at_Γ_as_a_median_of_three_cells": {"static": 3.82, "optical": 2.14}, "gap_at_Γ_eV": {"r²SCAN": 6.39, "r²SCAN+rVV10": 6.27, "PBEsol": 5.66, "HSE06": 7.5, "DD-PBE0": 10.58}}, "definitions": "A cell's barrier is the highest top on the lowest chain of hops found that takes the guest from its lowest site to a site at least 10 Å away, and counts from the lowest site. The search, in r²SCAN, pulled the guest from the low sites in many directions, ran elastic bands between some of them, converged the saddles that mattered, and relaxed to both sides of each. The other methods were run only at the first site and r²SCAN's one or two highest tops, so they can miss their own highest. It's that atom's own barrier, with no field and no other defect. The charge is the whole cell's, and the barrier has no correction for its images. The film's strain energy is that of its atoms as they stand, with the guest taken away, over the untouched film. Its lasting change compares the last site with the first, each emptied and relaxed. Two of the film's atoms count as bonded up to 0.33 Å over their covalent radii's sum, unless both are Si, Ge, B or P and they share two or more N, O or C neighbours. A bond is listed as broken or made only if their distance also changes by over 0.5 Å, and a metal's contacts with metals, Si or Ge aren't listed.", "this_charge's_mean_energy_over_the_stablest_at_mid-gap_eV": {"r²SCAN": 0.0, "HSE06": 0.0}, "mean_barrier_eV": {"r²SCAN": 0.66, "r²SCAN+rVV10": 0.69, "PBEsol": 0.72, "HSE06": 0.56, "DD-PBE0": 0.6}, "methods_spread_percent_of_r²SCAN's": 24, "methods_agree_on_the_cells'_order": false, "rates": {"about": "log₁₀ of the rate a second of such a move, from each method's mean barrier, with an assumed prefactor of 10¹³ a second, no field, and the film and the charge unchanged. An error of 0.2 eV is 1.5 powers of ten at 400 °C.", "100 °C": {"r²SCAN": 4.1, "r²SCAN+rVV10": 3.7, "PBEsol": 3.3, "HSE06": 5.4, "DD-PBE0": 4.9, "r²SCAN's_slowest_and_fastest_cells": [1.5, 6.1]}, "400 °C": {"r²SCAN": 8.1, "r²SCAN+rVV10": 7.8, "PBEsol": 7.6, "HSE06": 8.8, "DD-PBE0": 8.5, "r²SCAN's_slowest_and_fastest_cells": [6.6, 9.2]}}, "by_cell": {"cell 1": {"search": "188 pulls and 10 bands met 83 sites and 19 converged saddles, in 4,940 force calls, of which the last 3,751 gained little or nothing.", "barrier_eV": {"r²SCAN": 0.51, "r²SCAN+rVV10": 0.55, "PBEsol": 0.64, "HSE06": 0.4, "DD-PBE0": 0.38}, "r²SCAN": {"lowest_site": {"film's_bonds_changed": "none", "neighbours_Å": "O 2.28, O 2.34, O 2.47, O 2.54", "guest's_Bader_charge_e": 0.74, "cell's_moment_μB": 2.0, "guest's_Hirshfeld_moment_μB": 1.81, "highest_filled_level": {"over_the_film's_valence_edge_eV": 1.42, "share_on_the_guest": 0.9}, "lowest_empty_level": {"over_the_film's_valence_edge_eV": 3.4, "share_on_the_guest": 0.88}, "film's_strain_energy_eV": 0.43, "atoms_within_3.6_Å_of_the_guest_xyz": "O -1.21 -0.21 1.92; O 0.87 1.05 -1.90; O -0.79 2.31 -0.40; O -2.31 -1.04 -0.17; O 0.79 -2.55 0.52; Si 0.50 2.57 -1.38; Si -2.25 -1.37 1.40; O -1.76 -0.63 -2.62; O 3.03 -1.32 0.09; Si -0.31 -0.07 3.30; O 1.18 -0.62 3.11; Si -3.00 -0.60 -1.58; Si 1.54 0.17 -3.13"}, "highest_top": {"distance_from_the_lowest_site_Å": 6.9, "film's_bonds_changed_since_then": "none", "neighbours_Å": "O 2.21, O 2.32, O 2.52", "guest's_Bader_charge_e": 0.75, "cell's_moment_μB": 2.0, "guest's_Hirshfeld_moment_μB": 1.84, "highest_filled_level": {"over_the_film's_valence_edge_eV": 1.12, "share_on_the_guest": 0.89}, "lowest_empty_level": {"over_the_film's_valence_edge_eV": 2.88, "share_on_the_guest": 0.9}, "film's_strain_energy_eV": 0.45, "atoms_within_3.6_Å_of_the_guest_xyz": "O 0.33 -1.82 -1.21; O -0.62 0.99 2.00; O 1.41 1.99 0.62; Si 0.97 1.40 2.08; O 2.51 -1.07 -0.26; O 1.78 0.03 2.38; Si 1.90 -2.35 -1.01; Si -0.87 -2.42 -2.16; Si -1.34 -0.03 3.13; O -1.80 -1.22 -2.65; O -2.37 -1.00 2.40"}, "hops": [{"top_eV": 0.25, "top_is": "the highest point of a pull or a band, as no saddle converged", "neighbours_at_the_top_Å": "O 2.30, O 2.33, O 2.45", "next_site_eV": 0.07, "neighbours_there_Å": "O 2.24, O 2.25, O 2.59", "guest_moves_Å": 1.2, "film's_largest_move_Å": 0.2, "lesser_sites_passed": 1}, {"top_eV": 0.45, "neighbours_at_the_top_Å": "O 2.21, O 2.53, O 2.65", "next_site_eV": 0.06, "neighbours_there_Å": "O 2.41, O 2.42, O 2.47, O 2.51, O 2.54", "guest_moves_Å": 3.7, "film's_largest_move_Å": 0.5, "lesser_sites_passed": 3}, {"top_eV": 0.51, "neighbours_at_the_top_Å": "O 2.44, O 2.48, O 2.49", "next_site_eV": 0.33, "neighbours_there_Å": "O 2.18, O 2.30", "guest_moves_Å": 3.9, "film's_largest_move_Å": 0.4, "lesser_sites_passed": 1}, {"top_eV": 0.48, "neighbours_at_the_top_Å": "O 2.27, O 2.40, O 2.45", "next_site_eV": 0.25, "neighbours_there_Å": "O 2.24, O 2.29, O 2.55", "guest_moves_Å": 1.3, "film's_largest_move_Å": 0.3}, {"top_eV": 0.51, "neighbours_at_the_top_Å": "O 2.21, O 2.32, O 2.52", "next_site_eV": 0.15, "neighbours_there_Å": "O 2.35, O 2.41, O 2.41, O 2.55", "guest_moves_Å": 4.8, "film's_largest_move_Å": 0.3, "lesser_sites_passed": 2}, {"top_eV": 0.47, "neighbours_at_the_top_Å": "O 2.27, O 2.47", "next_site_eV": 0.28, "neighbours_there_Å": "O 2.19, O 2.24, O 2.46, O 2.63", "guest_moves_Å": 2.7, "film's_largest_move_Å": 0.3, "lesser_sites_passed": 1}], "film's_bonds_changed_at_the_end": "none", "lasting_change_in_the_film_eV": 0.0}}, "cell 2": {"search": "267 pulls and 15 bands met 73 sites and 23 converged saddles, in 6,311 force calls, of which the last 3,865 gained little or nothing.", "barrier_eV": {"r²SCAN": 0.85, "r²SCAN+rVV10": 0.92, "PBEsol": 0.86, "HSE06": 0.67, "DD-PBE0": 0.8}, "r²SCAN": {"lowest_site": {"film's_bonds_changed": "none", "neighbours_Å": "O 2.34, O 2.44, O 2.46, O 2.59, O 2.64", "guest's_Bader_charge_e": 0.75, "cell's_moment_μB": 2.0, "guest's_Hirshfeld_moment_μB": 1.8, "highest_filled_level": {"over_the_film's_valence_edge_eV": 1.38, "share_on_the_guest": 0.9}, "lowest_empty_level": {"over_the_film's_valence_edge_eV": 3.54, "share_on_the_guest": 0.88}, "film's_strain_energy_eV": 0.37, "atoms_within_3.6_Å_of_the_guest_xyz": "O 0.10 -2.03 -1.16; O 0.13 2.05 1.31; O 2.30 0.29 -0.81; O 0.38 1.24 -2.24; O -2.39 -1.03 0.48; O -0.41 -1.90 2.02; Si -1.88 -1.22 2.03; O 1.36 0.19 2.80; Si 2.00 1.36 -2.00; O -1.40 -0.62 -2.76; Si 1.29 1.76 2.45; Si -1.15 -2.12 -2.24; O -1.88 0.19 2.84; Si 3.33 -0.84 -0.20; Si 1.57 -2.61 -1.64; Si -0.48 0.51 -3.45; O 2.66 -2.28 -0.50"}, "highest_top": {"distance_from_the_lowest_site_Å": 8.6, "film's_bonds_changed_since_then": "none", "neighbours_Å": "O 2.43, O 2.45, O 2.48", "guest's_Bader_charge_e": 0.77, "cell's_moment_μB": 2.0, "guest's_Hirshfeld_moment_μB": 1.86, "highest_filled_level": {"over_the_film's_valence_edge_eV": 0.94, "share_on_the_guest": 0.91}, "lowest_empty_level": {"over_the_film's_valence_edge_eV": 2.91, "share_on_the_guest": 0.91}, "film's_strain_energy_eV": 0.66, "atoms_within_3.6_Å_of_the_guest_xyz": "O -2.42 0.11 -0.03; O 0.72 -1.79 -1.51; O -1.08 2.22 0.26; O -0.03 -1.53 2.45; Si -2.50 -0.49 -1.56; O -1.66 0.59 -2.43; O -1.88 -1.97 -1.46; Si -2.61 1.65 0.47; Si -0.55 -2.89 -1.43; O -0.46 0.75 3.34"}, "hops": [{"top_eV": 0.36, "neighbours_at_the_top_Å": "O 2.31, O 2.35, O 2.66", "next_site_eV": 0.15, "neighbours_there_Å": "O 2.37, O 2.39, O 2.46, O 2.48", "guest_moves_Å": 1.1, "film's_largest_move_Å": 0.2}, {"top_eV": 0.65, "neighbours_at_the_top_Å": "O 2.21, O 2.26, O 2.38, O 2.63", "next_site_eV": 0.14, "neighbours_there_Å": "O 2.35, O 2.39, O 2.43, O 2.49", "guest_moves_Å": 4.4, "film's_largest_move_Å": 0.2, "lesser_sites_passed": 3}, {"top_eV": 0.72, "neighbours_at_the_top_Å": "O 2.16, O 2.17, O 2.63", "next_site_eV": 0.5, "neighbours_there_Å": "O 2.30, O 2.40, O 2.41, O 2.45", "guest_moves_Å": 3.6, "film's_largest_move_Å": 0.2, "lesser_sites_passed": 3}, {"top_eV": 0.85, "neighbours_at_the_top_Å": "O 2.43, O 2.45, O 2.48", "next_site_eV": 0.6, "neighbours_there_Å": "O 2.28, O 2.31, O 2.50", "guest_moves_Å": 2.7, "film's_largest_move_Å": 0.2, "lesser_sites_passed": 2}], "film's_bonds_changed_at_the_end": "none", "lasting_change_in_the_film_eV": 0.0}}, "cell 3": {"search": "308 pulls and 17 bands met 73 sites and 28 converged saddles, in 6,113 force calls, of which the last 3,725 gained little or nothing.", "barrier_eV": {"r²SCAN": 0.54, "r²SCAN+rVV10": 0.52, "PBEsol": 0.5, "HSE06": 0.6, "DD-PBE0": 0.57}, "r²SCAN": {"lowest_site": {"film's_bonds_changed": "none", "neighbours_Å": "O 2.37, O 2.38, O 2.46, O 2.47", "guest's_Bader_charge_e": 0.76, "cell's_moment_μB": 2.0, "guest's_Hirshfeld_moment_μB": 1.83, "highest_filled_level": {"over_the_film's_valence_edge_eV": 1.23, "share_on_the_guest": 0.9}, "lowest_empty_level": {"over_the_film's_valence_edge_eV": 3.46, "share_on_the_guest": 0.89}, "film's_strain_energy_eV": 0.46, "atoms_within_3.6_Å_of_the_guest_xyz": "O 2.21 0.87 0.05; O -0.39 1.10 2.08; O 0.47 -1.04 -2.18; O -0.58 1.25 -2.05; O -0.08 -1.31 2.60; Si -0.20 0.10 -3.15; Si 3.25 -0.40 -0.09; Si -0.37 2.71 1.86; Si 0.01 0.12 3.34; O 1.00 3.02 1.04; Si 2.39 2.48 0.42; O 3.02 -1.46 1.10; O 2.98 -1.16 -1.49; Si 1.89 -1.86 -2.43"}, "highest_top": {"distance_from_the_lowest_site_Å": 10.1, "film's_bonds_changed_since_then": "none", "neighbours_Å": "O 2.21, O 2.41, O 2.58", "guest's_Bader_charge_e": 0.75, "cell's_moment_μB": 2.0, "guest's_Hirshfeld_moment_μB": 1.82, "highest_filled_level": {"over_the_film's_valence_edge_eV": 1.32, "share_on_the_guest": 0.89}, "lowest_empty_level": {"over_the_film's_valence_edge_eV": 3.07, "share_on_the_guest": 0.9}, "film's_strain_energy_eV": 0.37, "atoms_within_3.6_Å_of_the_guest_xyz": "O 1.14 0.96 1.64; O 0.76 -2.29 -0.04; O -2.32 0.89 0.71; O -1.84 -1.99 -0.46; O -1.05 -0.44 2.50; Si -0.47 -2.55 -1.13; O -0.25 -1.65 -2.47; O -1.84 1.77 -1.84; O 0.15 3.11 0.62; O 2.42 -1.32 1.72; Si 0.69 2.51 2.00; Si -2.56 0.00 2.08; Si 2.07 -0.02 2.60; O 0.57 2.69 -1.95; Si -2.93 1.59 -0.66; Si 1.78 -2.72 1.21"}, "hops": [{"top_eV": 0.49, "neighbours_at_the_top_Å": "O 2.29, O 2.43, O 2.43", "next_site_eV": 0.02, "neighbours_there_Å": "O 2.18, O 2.20, O 2.38", "guest_moves_Å": 3.4, "film's_largest_move_Å": 0.3, "lesser_sites_passed": 2}, {"top_eV": 0.16, "neighbours_at_the_top_Å": "O 2.22, O 2.29, O 2.32", "next_site_eV": 0.04, "neighbours_there_Å": "O 2.34, O 2.35, O 2.39, O 2.44", "guest_moves_Å": 1.2, "film's_largest_move_Å": 0.2}, {"top_eV": 0.47, "neighbours_at_the_top_Å": "O 2.32, O 2.36, O 2.53, O 2.60", "next_site_eV": 0.26, "neighbours_there_Å": "O 2.33, O 2.42, O 2.50, O 2.50, O 2.55", "guest_moves_Å": 2.7, "film's_largest_move_Å": 0.3, "lesser_sites_passed": 1}, {"top_eV": 0.5, "neighbours_at_the_top_Å": "O 2.27, O 2.28, O 2.47", "next_site_eV": 0.4, "neighbours_there_Å": "O 2.15, O 2.23, O 2.44", "guest_moves_Å": 1.3, "film's_largest_move_Å": 0.5}, {"top_eV": 0.52, "neighbours_at_the_top_Å": "O 2.17, O 2.28, O 2.44", "next_site_eV": 0.29, "neighbours_there_Å": "O 2.34, O 2.44, O 2.48", "guest_moves_Å": 2.2, "film's_largest_move_Å": 0.5, "lesser_sites_passed": 1}, {"top_eV": 0.54, "neighbours_at_the_top_Å": "O 2.21, O 2.41, O 2.58", "next_site_eV": 0.25, "neighbours_there_Å": "O 2.26, O 2.33, O 2.37, O 2.39, O 2.40", "guest_moves_Å": 1.5, "film's_largest_move_Å": 0.5}], "film's_bonds_changed_at_the_end": "none", "lasting_change_in_the_film_eV": 0.0}}, "cell 4": {"search": "223 pulls and 31 bands met 57 sites and 15 converged saddles, in 5,589 force calls, of which the last 3,781 gained little or nothing.", "barrier_eV": {"r²SCAN": 0.73, "r²SCAN+rVV10": 0.79, "PBEsol": 0.9, "HSE06": 0.56, "DD-PBE0": 0.64}, "r²SCAN": {"lowest_site": {"film's_bonds_changed": "none", "neighbours_Å": "O 2.22, O 2.28, O 2.37, O 2.43", "guest's_Bader_charge_e": 0.72, "cell's_moment_μB": 2.0, "guest's_Hirshfeld_moment_μB": 1.79, "highest_filled_level": {"over_the_film's_valence_edge_eV": 1.41, "share_on_the_guest": 0.89}, "lowest_empty_level": {"over_the_film's_valence_edge_eV": 3.46, "share_on_the_guest": 0.88}, "film's_strain_energy_eV": 0.41, "atoms_within_3.6_Å_of_the_guest_xyz": "O -0.59 1.20 1.78; O 0.69 -1.08 -1.88; O 0.65 -2.25 0.34; O -2.24 -0.72 0.61; Si 1.33 -2.41 -1.16; Si -1.61 2.34 1.15; O -0.85 2.99 -0.10; O 0.05 1.15 -2.96; Si -3.19 0.34 -0.20; O -2.72 0.22 -1.73; Si 0.18 -0.41 -3.30; Si 0.22 1.09 3.23; O -1.95 -2.35 -1.63; O -2.96 1.76 0.50; Si 0.02 -3.19 1.52; O 1.32 2.98 -1.44"}, "highest_top": {"distance_from_the_lowest_site_Å": 3.8, "film's_bonds_changed_since_then": "none", "neighbours_Å": "O 2.36, O 2.46, O 2.61", "guest's_Bader_charge_e": 0.78, "cell's_moment_μB": 2.0, "guest's_Hirshfeld_moment_μB": 1.89, "highest_filled_level": {"over_the_film's_valence_edge_eV": 0.82, "share_on_the_guest": 0.91}, "lowest_empty_level": {"over_the_film's_valence_edge_eV": 2.55, "share_on_the_guest": 0.94}, "film's_strain_energy_eV": 0.47, "atoms_within_3.6_Å_of_the_guest_xyz": "O -1.28 1.86 0.68; O -2.15 -0.44 1.11; O 1.70 -1.28 -1.51; O 2.75 0.38 0.34; Si -2.72 1.05 0.80; Si 3.09 -0.64 -0.90; Si -0.86 3.38 0.15; O 0.74 3.50 -0.07"}, "hops": [{"top_eV": 0.69, "neighbours_at_the_top_Å": "O 2.29, O 2.35", "next_site_eV": 0.56, "neighbours_there_Å": "O 2.33, O 2.36", "guest_moves_Å": 3.4, "film's_largest_move_Å": 0.3}, {"top_eV": 0.73, "neighbours_at_the_top_Å": "O 2.36, O 2.46, O 2.61", "next_site_eV": 0.38, "neighbours_there_Å": "O 2.35, O 2.52, O 2.53, O 2.56", "guest_moves_Å": 2.4, "film's_largest_move_Å": 0.3, "lesser_sites_passed": 1}, {"top_eV": 0.65, "neighbours_at_the_top_Å": "O 2.29, O 2.31", "next_site_eV": 0.32, "neighbours_there_Å": "O 2.29, O 2.36, O 2.40", "guest_moves_Å": 4.2, "film's_largest_move_Å": 0.3, "lesser_sites_passed": 1}, {"top_eV": 0.58, "neighbours_at_the_top_Å": "O 2.25, O 2.40, O 2.64", "next_site_eV": 0.43, "neighbours_there_Å": "O 2.37, O 2.39, O 2.61", "guest_moves_Å": 2.2, "film's_largest_move_Å": 0.2, "lesser_sites_passed": 1}, {"top_eV": 0.66, "neighbours_at_the_top_Å": "O 2.27, O 2.31, O 2.31", "next_site_eV": 0.39, "neighbours_there_Å": "O 2.36, O 2.40, O 2.40, O 2.44, O 2.50", "guest_moves_Å": 2.8, "film's_largest_move_Å": 0.3, "lesser_sites_passed": 1}, {"top_eV": 0.66, "neighbours_at_the_top_Å": "O 2.23, O 2.30, O 2.63, O 2.67", "next_site_eV": 0.23, "neighbours_there_Å": "O 2.29, O 2.31, O 2.35, O 2.57, O 2.59", "guest_moves_Å": 1.7, "film's_largest_move_Å": 0.2}], "film's_bonds_changed_at_the_end": "none", "lasting_change_in_the_film_eV": 0.0}}}, "run_times": ["further relaxations at one charge, in r²SCAN at the searches' cutoff, in our DFT code, 4 runs (109 atoms): 93 to 114 s each on one H200.", "a stretch of the search for hops, in r²SCAN at the searches' cutoff, in our DFT code, 4 runs (109 atoms): 1,774 to 2,398 s each on one H200.", "single points in r²SCAN, with the search for lower states, in our DFT code, 12 runs (108 to 109 atoms): 99 to 808 s each on 8 vCPUs (AMD EPYC).", "single points in r²SCAN, then r²SCAN+rVV10, then PBEsol, with the search for lower states, in our DFT code, 12 runs (109 atoms): 198 to 378 s each on 8 vCPUs (AMD EPYC, Intel Xeon).", "single points in HSE06, then DD-PBE0, with the search for lower states, in our DFT code, 12 runs (109 atoms): 34 to 64 s each on one H200.", "relaxations of the film with the guest taken out, in r²SCAN at the searches' cutoff, in our DFT code, 4 runs (108 atoms): 91 to 122 s each on 4 vCPUs (AMD EPYC).", "bands that could complete a lower chain, in r²SCAN at the searches' cutoff, in our DFT code (109 atoms): 95 s on one H100."]}